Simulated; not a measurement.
{"formula": "As2Se3", "space_group": "C2/m", "property": "self-trapping of a carrier as a small polaron", "of": {"carrier": "electron"}, "method": {"name": "r²SCAN+rVV10 supercell at one k-point, searched from several distortions in PBEsol, with the carrier's self-interaction avoided by taking its energy from an orbital of the distorted, neutral cell and its forces from a run with a twentieth of it", "program": "VASP 6.6.1, with our DFT code for the permittivities", "known_error": "In 34 cases in oxides and halides, of which only three were free holes, it agreed with measurement on whether a carrier traps itself."}, "notes": ["A starting distortion around a single atom was calculated for As, and for no other element.", "Only a few of the crystal's bonds and sites were distorted, so a trap elsewhere isn't ruled out.", "The remaining notes are on the crystal's structure and ground state.", "The measured crystal that matches it was made under high pressure, and may be only metastable at normal pressure.", "A real form can lie above another if it is made at high pressure or temperature. DFT can also misrank two forms, as r²SCAN puts rutile above anatase, and hcp Co above bcc."], "caution": "The crystal's structure or ground state is in some doubt; see the notes after the results.", "values": {"trapping_energy_eV": 0.0}, "structure": {"cell": {"a": 13.679, "b": 3.734, "c": 9.503, "beta": 94.74}, "sites": [["As", "4i", 0.1154, 0, 0.4328], ["As", "4i", 0.2955, 0, 0.8623], ["Se", "4i", 0.1309, 0, 0.9661], ["Se", "4i", 0.2728, 0, 0.3346], ["Se", "4i", 0.4665, 0, 0.7111]], "relaxed_in": "r²SCAN+rVV10", "starting_structure": "a measured one from the Crystallography Open Database"}, "ground_state": {"method": "r²SCAN+rVV10", "program": "our DFT code", "energy_above_hull_meV_per_atom": 14, "magnetic_order": "none"}, "notes_on_the_results": {"notes": ["The supercell has 50 atoms, and its images lie 9.5 Å apart. In that cell, at one mean-value k-point, away from Γ, VASP relaxed three starting distortions with PBEsol, in which none bound the electron, and then the likeliest of them with r²SCAN+rVV10. In r²SCAN+rVV10, at that k-point, the undistorted cell's lowest empty orbital is 50% on As and 50% on Se, counting only what lies within spheres about the atoms, which would miss much of it if it is s-like.", "No self-trapped electron was found. From the likeliest starting structure it spread too far to count as localised in both functionals, even when the forces that it exerts on the atoms were artificially increased. So the trapping energy is given as 0. A large polaron, wider than the cell, isn't ruled out.", "The remaining notes are on the crystal's structure and ground state.", "The crystal lies 14 meV per atom above another structure of this formula, a measured one (COD 9011471) in space group P2_1/c, whose strongest bonds, judged by their lengths, form layers.", "At its size, the gap in r²SCAN+rVV10 is typically 20 to 40% too narrow, by our tests, and can be under half the real one."]}, "run_times": {"this_property": ["Our DFT code, r²SCAN single point, 2 runs (10 atoms): 6 s (40 k-points) and 14 s (160 k-points) on 4 vCPUs (AMD EPYC).", "Our DFT code, r²SCAN single point with band energies, 2 runs (10 atoms, 108 k-points): 7 s (bands at 67 k-points) and 11 s (bands at 157 k-points) on 16 vCPUs (AMD EPYC).", "Our DFT code, r²SCAN single point with band energies, 4 runs (10 atoms, 108 k-points): from 9 s (bands at 10 k-points) to 18 s (bands at 55 k-points) on 4 vCPUs (AMD EPYC), summing to 53 s.", "Our DFT code, r²SCAN DFPT Γ-point phonons, permittivity and Born charges with their ground state (10 atoms, 108 k-points, 450-point k-mesh for the density and further k-points of its own for the field's response): 3.0 min on 16 vCPUs (AMD EPYC)."]}}